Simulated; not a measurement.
{"step": "Ru(EtCp)(dmpd)* → Ru(EtCp)* + dmpd*", "covered_by": "dmpd*, 2 in the cell, or 1.3 a nm²", "abbreviations": {"dmpd": "2,4-dimethylpentadienyl, C7H11", "EtCp": "ethylcyclopentadienyl, C7H9"}, "face": "Ru(0001)", "about": "Part of a network of reactions for the thermal atomic layer deposition of Ru on itself. The slab was cut from the crystal at rev-vdW-DF2's lattice (a = 2.711, c = 4.276 Å), and is 6.4 Å thick, with its lowest 50% of atoms held. In rev-vdW-DF2's tests of this slab with Cl, CO and an adatom, a finer k-mesh than the energies' moved an energy of adsorption by up to 0.01 eV (0.5%), a wider cell (where the site was the same) by 0.01 eV (0.6%), and more held layers by 0.07 eV (3.3%), where the percentages are of those energies' mean size.", "method": "Plane-wave PAW DFT in our DFT code. rev-vdW-DF2 made the structures and vibrations, from starts that learned potentials proposed, and r²SCAN+rVV10, optB88-vdW and RPBE are single points on those structures. optB88-vdW is close kin to rev-vdW-DF2, so their agreement shows little. RPBE has no dispersion, so it binds large fragments too weakly, to the slab and to each other. A star marks what is adsorbed. Energies are electronic, with no zero-point energy unless they say so. PET-MAD ran with D3 dispersion. The slab is Ru100, with its lowest 50 atoms held, in a cell of 1.59 nm² by 27.5 Å, with a dipole correction. Its k-mesh is 2×2 shifted for structures and 3×3 shifted for energies, which are extrapolated from a Gaussian smearing of 0.2 eV. Each energy had a search for lower electronic states. rev-vdW-DF2's also tested for a magnet, and the other methods have spin only where it found one. In a bond or a structure the slab's atoms are marked (s) and the layer's (l), and z is from the slab's highest atom under the layer alone. Atoms count as bonded within 1.22 times the sum of their covalent radii plus 0.1 Å, and hollows of different stacking aren't told apart. Wavenumbers are with the slab held still, so by the reduced mass the stretch of a bond to one of its atoms is too low, by up to about half where that atom is much the lighter. The layer is held still too, so the stretch of a heavy atom's bond to one of its light atoms can be several times too low. The layer's copies are spectators, and whatever the equation names is added to them. Every structure has that same count, which stay whole on the slab but are arranged anew, and its energy is taken against the layer alone, as its own search arranged it, which needn't be the lowest way. What is added can squeeze the spectators into the rest of a small cell, which can cost more than on a wide face at this coverage. Only a metal atom that is added, bare or in a complex, may bond to spectators, and not if one of its ligands is their like. Any other bond to one counts as another species, and so as another step. Whether such a layer would form, or last at a process's temperature, isn't tested here. Each reactant and product is at its lowest found, in a cell of its own with the whole layer. But Ru(EtCp)(dmpd)* was sought by landing the free molecule, so a lower form may lie behind a barrier. A path may pass through such a form, and the values still count from the given one.", "the_layer_alone_in_rev-vdW-DF2": {"copies_by_their_bonds": {"C to 1 Ru (×3); C to 3 Ru (×2); H to 1 Ru": 2}}, "search": "The learned potential PET-MAD began 64 scans, and refined the lowest. DFT tried 1 of its lowest paths, and a lower one may exist. Moves between sites, of the spectators too, are taken to be faster than the step.", "known_errors": ["Against 15 barriers of small molecules on Ru, Rh, Ir and NiAl, derived from measurements (three are those of functionals that match molecular beams, one of them RPBE), the mean absolute error was 0.41 eV (46% of the mean size) in rev-vdW-DF2, 0.50 (55%) in r²SCAN+rVV10, 0.35 (39%) in optB88-vdW and 0.16 (18%) in RPBE. On average rev-vdW-DF2 put the 7 from the gas 0.56 eV (77%) too low, the 5 splittings on the surface 0.29 eV (31%) too low and the 3 recombinations 0.28 eV (22%) too high. In rev-vdW-DF2, 29 differences between them of over 0.2 eV (0.87 on average) were 58% off, and 86% had the right sign. So rev-vdW-DF2 missed our pass mark (0.2 eV and 25%, with differences under 50% off and 85% right in sign). RPBE met it. Trends between faces are barely tested. No measured case had a halogen, a precursor or a large ligand, or was on Mo or a silicide.", "In all 26 whole reactions that were checked against tabulated enthalpies (of metal halides, carbonyls and RuO₄), all four methods put the way from the gaseous precursor to the film too far uphill, by a mean 1.6 to 1.9 eV a molecule (47% to 57% of the mean size). Their spread doesn't show this error, and how it's shared among the steps is unknown.", "That check is of clean faces. Among spectators only two values were checked, water's binding among O on Ru and CO's barrier to burning among O on Rh (with 0.44 of a layer, against the measured 0.5), and the mean absolute error was 0.18 eV (20% of the mean size) in rev-vdW-DF2, 0.33 (37%) in r²SCAN+rVV10, 0.18 (21%) in optB88-vdW and 0.27 (30%) in RPBE. These are too few for a pass.", "A lower arrangement may exist. A fragment that is no step's reactant has seldom had such a start.", "Of 161 random states and tops on covered faces, a search twice as long from another seed found one lower by over 0.1 eV for 29 (18%), by 1.12 eV at most, and only a higher one for 25. It found one for 1 of the 2 that had none.", "In 14 random cases with no spin in the narrower cells, VASP's r²SCAN+rVV10 gave the saddles' heights over their two ends within 0.008 eV of this program's on average (1.0% of their mean size), and 0.04 eV at worst."], "outcome": "On the lowest proposed path DFT couldn't converge this step's saddle, so the barrier is only an estimate, which may be too high or too low. The top is no stationary point: DFT relaxed it with its reacting coordinates held where PET-MAD's path was highest, and with springs on any other bond within the adsorbate that was about to part. Its distances from the slab were held too, as a first relaxation slid away from that point or was otherwise unsound. ", "in_rev-vdW-DF2": {"apart": {"Ru(EtCp)(dmpd)*": "no bond to the slab"}, "at_the_top": {"bonds_to_the_slab_Å": {"C2–Ru(s)": [2.15], "C5–Ru(s)": [2.21], "C10–Ru(s)": [2.2], "C13–Ru(s)": [2.13, 2.42, 2.48], "H14–Ru(s)": [1.89]}, "own_bonds_Å": {"Ru1–C2": 2.5, "Ru1–H3": 1.86, "C2–H3": 1.16, "C2–C5": 1.47, "C5–C6": 1.51, "C5–C10": 1.43, "Ru1–C12": 2.4, "C10–C12": 1.5, "Ru1–C13": 2.4, "C12–C13": 1.46, "Ru1–H14": 1.83, "C13–H14": 1.28, "C12–C16": 1.52, "C20–C24": 1.52, "Ru1–C27": 2.21, "C24–C27": 1.49, "Ru1–C28": 2.21, "C27–C28": 1.44, "Ru1–C30": 2.23, "C28–C30": 1.43, "Ru1–C32": 2.23, "C30–C32": 1.43, "Ru1–C34": 2.19, "C27–C34": 1.43, "C32–C34": 1.43}, "bader_charge_e": -0.55, "bader_charges_e": {"Ru1": 0.52, "C2": -0.25, "C5": -0.07, "C6": 0.01, "C10": -0.12, "C12": -0.09, "C13": -0.36, "C16": 0.02, "C20": 0.03, "C24": 0.07, "C27": -0.07, "C28": -0.12, "C30": -0.09, "C32": -0.11, "C34": -0.11}, "work_function_eV": {"the_layer_alone": 3.85, "with_it": 3.37}, "wavenumbers_cm-1": "25 47 51 62 74 82 99 119 144 157 174 187 198 240 244 257 268 273 291 303 315 335 345 367 377 389 427 456 463 538 549 557 569 621 633 698 767 776 786 802 809 812 829 855 867 886 891 942 970 983 990 995 1003 1008 1032 1046 1047 1057 1060 1093 1132 1177 1195 1219 1222 1245 1259 1269 1304 1308 1324 1337 1351 1355 1362 1370 1381 1386 1390 1415 1426 1429 1443 1447 1460 1471 2270 2776 2808 2882 2910 2921 2948 2956 2969 2984 2984 2988 3004 3022 3028 3127 3130 3153 3171", "to_the_nearest_spectators_Å": ["H15–H(l) 1.94", "Ru1–H(l) 2.84"]}}, "notes": ["Ru(EtCp)(dmpd)* is bound differently on the clean face (C to 1 Ru (×2)), so the two faces' values are of unlike states.", "The clean face's top is no saddle.", "In RPBE the reactant lies above the free molecule at this structure, so barriers and rates from that state mean little there."], "doubts": ["The barrier to getting through the layer from the gas has no estimate here, and may be what limits this step."], "run_times": ["a search for a fragment's layers with the learned potential PET-MAD (244 atoms): 5,777 s on 16 vCPUs (AMD EPYC).", "anneals by molecular dynamics, and relaxations with a learned potential, and not DFT (136 atoms): 109 s on one shared H100.", "relaxations with a learned potential, and not DFT (136 atoms): 1 s on one shared H100.", "rev-vdW-DF2 relaxation of a slab in our DFT code, 4 runs (136 atoms): 282 to 364 s each on 16 vCPUs (AMD EPYC).", "rev-vdW-DF2 single point on a slab in our DFT code, with a search for lower electronic states, 2 runs (136 atoms): 88 to 847 s each on 16 vCPUs (AMD EPYC).", "a search for a fragment's poses with the learned potential PET-MAD (135 atoms): 786 s on 16 vCPUs (AMD EPYC).", "a search for a step's saddles with the learned potential PET-MAD, 2 runs (135 to 171 atoms): 6,325 to 8,144 s each on 16 vCPUs (AMD EPYC, Intel Xeon).", "a search for a fragment's poses among spectators with the learned potential PET-MAD (171 atoms): 518 s on 16 vCPUs (AMD EPYC).", "rev-vdW-DF2 search for a saddle and its ends in our DFT code, with the learned potential PET-MAD choosing the steps (171 atoms): 4,787 s on 16 vCPUs (Intel Xeon).", "r²SCAN+rVV10 single point on a slab in our DFT code, with a search for lower electronic states, 2 runs (136 to 171 atoms): 525 to 578 s each on 16 vCPUs (AMD EPYC).", "optB88-vdW single point on a slab in our DFT code, with a search for lower electronic states, 2 runs (136 to 171 atoms): 137 to 146 s each on 16 vCPUs (AMD EPYC).", "RPBE single point on a slab in our DFT code, with a search for lower electronic states, 2 runs (136 to 171 atoms): 97 to 218 s each on 16 vCPUs (AMD EPYC, Intel Xeon).", "rev-vdW-DF2 relaxation of a held top in our DFT code, with the learned potential PET-MAD choosing the steps (171 atoms): 255 s on 16 vCPUs (AMD EPYC).", "a run of our DFT code that needed more memory (171 atoms): 418 s on 16 vCPUs (AMD EPYC).", "rev-vdW-DF2 single point on a slab in our DFT code, with a search for lower electronic states (171 atoms): 1,555 s on 32 vCPUs (Intel Xeon).", "rev-vdW-DF2 force constants of an adsorbate by finite differences in our DFT code, 6 runs (171 atoms): 1,763 to 5,018 s each on 16 vCPUs (AMD EPYC, Intel Xeon)."]}